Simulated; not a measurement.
{"material": "amorphous Co₇₂Ta₁₂B₁₁Fe₅", "nominal_atomic_percent": {"B": 11.0, "Co": 72.0, "Fe": 5.0, "Ta": 12.0}, "how_its_cells_were_made": "The learned potential PET-OMat-S 1.0 cooled 4 melts of about 100 atoms (starting temperature 3500 to 4000 K) at 95 to 110 K/ps, with its pressure corrected to DFT's, to 45% of their starting temperature, and then to 300 K in a few ps. VASP, in r²SCAN at one k-point, with collinear spin from a ferromagnetic start, then relaxed each glass's atoms and volume at 0 K. So fast a quench leaves more disorder than a real glass has, and the composition may really crystallise or unmix.", "cell": "Number 2 of 4. One cell's values scatter about the glass's.", "atoms_in_the_cell": {"B": 11, "Co": 73, "Fe": 5, "Ta": 12}, "structure": {"method": "A learned potential's quench, relaxed in r²SCAN by VASP.", "cubic_cell_side_angstrom": 10.395, "positions_angstrom": {"B": [[2.37, 2.53, 7.08], [4.24, 2.84, 3.57], [8.01, 2.65, 5.07], [0.03, 3.27, 10.19], [2.44, 7.47, 1.48], [2.67, 5.37, 6.29], [6.17, 3.48, 7.1], [9.88, 6.76, 3.73], [6.37, 4.55, 10.09], [0.42, 4.53, 8.98], [5.51, 3.49, 0.82]], "Co": [[9.45, 8.35, 2.28], [8.86, 0.52, 5.26], [3.12, 9.11, 2.49], [1.23, 8.0, 3.48], [3.6, 2.6, 1.35], [10.02, 3.49, 1.84], [7.07, 8.87, 5.2], [5.32, 8.32, 8.19], [4.85, 8.84, 4.03], [5.25, 6.42, 3.78], [4.88, 7.76, 1.68], [5.9, 9.37, 10.3], [0.38, 10.14, 3.97], [2.7, 9.99, 4.7], [1.8, 4.13, 0.25], [8.91, 8.77, 6.89], [7.98, 10.03, 3.1], [4.41, 10.37, 8.8], [3.12, 7.49, 5.39], [0.17, 2.17, 4.03], [9.07, 9.83, 0.07], [4.09, 3.79, 6.97], [5.35, 7.59, 5.99], [1.33, 1.71, 0.46], [4.25, 4.53, 9.73], [1.95, 1.06, 2.66], [7.74, 6.01, 9.89], [8.58, 5.98, 2.09], [9.24, 1.8, 10.11], [2.23, 4.48, 8.13], [3.49, 8.35, 10.16], [9.23, 8.52, 4.57], [3.33, 0.21, 0.7], [3.48, 5.91, 0.91], [7.16, 0.75, 9.19], [6.21, 5.74, 1.43], [3.04, 6.45, 3.16], [2.93, 8.57, 7.83], [1.62, 10.38, 9.1], [7.79, 6.44, 4.63], [1.36, 5.85, 4.74], [7.38, 7.94, 0.91], [3.45, 1.93, 5.23], [7.83, 4.4, 6.21], [9.75, 6.66, 5.91], [7.67, 3.61, 0.97], [9.64, 2.7, 6.31], [4.14, 0.78, 3.15], [7.46, 1.05, 1.12], [9.55, 7.43, 0.17], [7.86, 8.56, 9.02], [1.5, 6.76, 7.17], [6.04, 5.07, 8.2], [4.52, 4.48, 2.44], [0.74, 2.49, 8.46], [9.65, 6.37, 8.36], [1.62, 3.55, 5.55], [5.08, 1.55, 7.13], [7.41, 1.95, 6.89], [2.75, 0.52, 7.15], [5.81, 9.98, 2.14], [6.94, 7.85, 3.07], [3.68, 4.59, 4.66], [5.72, 3.04, 5.18], [0.98, 1.22, 5.98], [5.87, 2.3, 2.49], [5.48, 6.82, 9.84], [4.53, 9.78, 6.22], [5.32, 1.29, 0.35], [3.92, 6.3, 7.79], [8.18, 2.19, 3.18], [0.17, 8.58, 8.73], [9.8, 5.14, 0.18]], "Fe": [[5.9, 2.76, 9.06], [6.8, 9.93, 7.24], [5.62, 5.35, 5.85], [0.72, 6.07, 2.04], [0.18, 4.72, 6.9]], "Ta": [[1.6, 6.59, 9.73], [0.9, 9.02, 6.25], [1.95, 3.75, 2.94], [9.85, 0.92, 1.99], [6.27, 0.76, 4.68], [3.24, 2.23, 9.22], [9.65, 4.48, 4.24], [9.47, 0.61, 7.94], [1.05, 9.16, 0.94], [7.39, 6.82, 7.27], [6.88, 4.4, 3.46], [8.46, 3.71, 8.64]]}}, "density": {"method": "The volume that VASP's r²SCAN gave after the learned potential's quench.", "known_error": "Against 31 measured amorphous metals it was 3% high on average, and its root-mean-square error in a change was 9%.", "g_per_cm3": 10.2}}